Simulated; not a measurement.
{"formula": "BaPdSi", "space_group": "P2_13", "property": "band gap", "method": {"name": "HSE06, without phonons or spin–orbit coupling", "program": "dft", "known_error": "In our tests HSE06 closed several narrow gaps, of up to 0.3 eV, and an optical one of 0.75 eV. A zero can also be false where the real crystal has a lower symmetry."}, "caution": "The crystal's structure or ground state is in some doubt; see the notes after the results.", "values": {"band_gap_eV": 0.0}, "structure": {"cell": {"a": 6.703}, "sites": [["Ba", "4a", 0.1132, 0.1132, 0.1132], ["Pd", "4a", 0.845, 0.845, 0.845], ["Si", "4a", 0.4047, 0.4047, 0.4047]], "relaxed_in": "r²SCAN", "starting_structure": "a calculated one from the Materials Project"}, "ground_state": {"method": "r²SCAN", "program": "dft", "energy_above_hull_meV_per_atom": 0, "band_gap_eV": 0.0, "magnetic_order": "none"}, "notes_on_the_results": {"notes": ["The remaining notes are on the crystal's structure and ground state.", "Learned potentials relaxed some other structures of this formula and put them higher, and DFT didn't calculate them, so one may still be lower."]}, "run_times": {"this_property": ["HSE06 single point with band energies (12 atoms, 54 k-points, bands at 2 k-points): 90 s on 16 vCPUs (Intel Xeon)."]}}